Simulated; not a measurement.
{"formula": "La3CuGeSe7", "space_group": "P6_3", "property": "dielectric response", "method": {"name": "r²SCAN perturbation theory for the field, and r²SCAN+rVV10 finite displacements for the vibrations, at 0 K", "program": "dft", "known_error": "In our tests against measurements, in r²SCAN, electronic permittivities over 5, in transition metals' compounds, were typically 16% too high (12 crystals), and static ones under 20 in those compounds were 13% off (10, mostly measured at room temperature)."}, "notes": ["Our six compounds of Cu had electronic permittivities 15 to 38% too high.", "The indices and the reflectance, at normal incidence, hold well below the gap and above the vibrations, and the polarisability is by Clausius and Mossotti's relation. A single permittivity is a mean over directions, and the single index and the reflectance follow from the mean electronic permittivity. The principal indices are listed lowest first, and the birefringence is their spread.", "Tensors have x along a and y in the plane of a and b, and a Born tensor is that of the atom at its site's listed position, with a row for each direction of the field. An element's sites are numbered in the structure's order.", "The listed frequencies are harmonic, at Γ and transverse, with each degenerate set given once. Stability away from Γ wasn't calculated.", "The static permittivity is for a cell that keeps its shape, so it leaves out any part from a piezoelectric strain.", "The remaining notes are on the crystal's structure and ground state.", "r²SCAN+rVV10 puts Cu's and Ag's filled d levels too high, so such a compound's gap is typically 0.6 to 1.1 eV too narrow, and can close."], "structure": {"cell": {"a": 10.718, "c": 6.154}, "sites": [["La", "6c", 0.1306, 0.3562, 0], ["Cu", "2a", 0, 0, 0.0274], ["Ge", "2b", "1/3", "2/3", 0.4147], ["Se", "2b", "1/3", "2/3", 0.7924], ["Se", "6c", 0.0926, 0.2524, 0.5165], ["Se", "6c", 0.1006, 0.5797, 0.2644]], "relaxed_in": "r²SCAN+rVV10", "starting_structure": "a measured one from the Crystallography Open Database"}, "values": {"static_permittivity": 15.5, "electronic_permittivity": 7.98, "ionic_permittivity": 7.52, "refractive_index": 2.82, "principal_refractive_indices": [2.796, 2.839, 2.839], "birefringence": 0.043, "reflectance_below_the_gap": 0.228, "electronic_polarisability_Å3_per_formula_unit": 51.1, "static_permittivity_tensor": [[14.9, 0, 0], [0, 14.9, 0], [0, 0, 16.7]], "electronic_permittivity_tensor": [[8.06, 0, 0], [0, 8.06, 0], [0, 0, 7.82]], "born_charges_e": [{"site": "La", "mean": 4.21, "tensor": [[3.61, -0.2, 0.41], [-0.08, 5.16, 0.59], [0.21, -0.02, 3.86]]}, {"site": "Cu", "mean": 0.31, "tensor": [[0.31, -0.01, 0], [0.01, 0.31, 0], [0, 0, 0.3]]}, {"site": "Ge", "mean": 2.73, "tensor": [[2.54, 0.2, 0], [-0.2, 2.54, 0], [0, 0, 3.12]]}, {"site": "Se1", "mean": -2.12, "tensor": [[-1.95, -0.04, 0], [0.04, -1.95, 0], [0, 0, -2.44]]}, {"site": "Se2", "mean": -2.38, "tensor": [[-3.01, -0.14, 0.08], [-0.28, -1.62, -0.1], [-0.03, -0.13, -2.5]]}, {"site": "Se3", "mean": -2.14, "tensor": [[-2.54, 0.16, 0.31], [0.28, -2.19, -0.16], [0.33, -0.1, -1.69]]}], "infrared_active_frequencies_cm-1": [43, 65, 66, 81, 92, 93, 96, 116, 122, 125, 133, 134, 145, 162, 164, 167, 180, 183, 207, 223, 264, 297], "permittivity_that_each_adds": [0.41, 0.32, 0.01, 0.15, 0.13, 0.04, 1.01, 0.36, 1.62, 0.11, 0.03, 0.22, 0.06, 0.07, 0.1, 1.93, 0.09, 0.45, 0.02, 0.01, 0.26, 0.12], "other_optical_frequencies_cm-1": [61, 64, 71, 73, 80, 84, 89, 99, 113, 119, 122, 126, 128, 137, 146, 162, 163, 172, 178, 183, 206, 223, 274, 300], "highest_polar_longitudinal_frequency_cm-1": 305}, "ground_state": {"method": "r²SCAN+rVV10", "program": "dft", "energy_above_hull_meV_per_atom": 0, "magnetic_order": "none"}, "notes_on_the_results": {"notes": ["Of the 7.52 that the ions add to the mean permittivity, 1.93 comes from the vibration at 167 cm⁻¹ (kinetic energy 71% Se and 26% La), 1.62 from that at 122 cm⁻¹ (49% Se, 35% La and 12% Cu) and 1.01 from that at 96 cm⁻¹ (52% Se, 26% La and 19% Cu). The lowest vibration that adds 0.1 or more is at 43 cm⁻¹ (64% La and 34% Se), and adds 0.41. The polar vibrations' mean frequency, weighted by what each adds and taken over inverse squares, is 103 cm⁻¹.", "The lowest optical vibration's kinetic energy is 64% La and 34% Se, and the highest one's 60% Ge and 39% Se."]}, "run_times": {"this_property": ["r²SCAN+rVV10 finite-difference Γ-point phonons with their ground state (24 atoms, 45 k-points): 7.7 min on 16 vCPUs (AMD EPYC).", "r²SCAN DFPT permittivity and Born charges with their ground state (24 atoms, 45 k-points, further k-points of its own for the field's response): 56 s on 16 vCPUs (AMD EPYC).", "Together these used 2.3 vCPU-hours."]}}